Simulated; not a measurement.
{"formula": "MoS2", "space_group": "P6_3/mmc", "property": "a dopant's or impurity's charge states, levels and formation energy", "of": {"defect": "interstitial Ru"}, "series": ["Guests between the atoms in MoS2 (P6_3/mmc)", "Ru between the atoms in different crystals"], "results": {"r²SCAN+rVV10": {"method": {"name": "r²SCAN+rVV10 supercell at one k-point, searched from several starting structures in PBEsol, corrected for its size, and set against HSE06's band edges, with the energies of the states that are stable or nearly so from a larger supercell of 114 atoms at four k-points", "program": "VASP 6.6.1 for the supercells and the alignment of the band edges, and our DFT code for the host's permittivities, gap in HSE06 and competing phases, with our own scripts for the search, the relaxations and the size correction", "known_error": "As it's run here, against 10 measured levels of interstitials (all in Si or Ge), this method was 0.08 eV off on average, or 7% of the gap (18% at worst), where guessing mid-gap is 27% off. Any that it didn't find in the gap (2) count as at its edge. That passed our mark. As it's run here, against 33 measured levels of 4d and 5d metals on a site (21 in Si or Ge), this method was 0.18 eV off on average, or 14% of the gap (35% at worst), and mostly too high, where guessing mid-gap is 26% off. Any that it didn't find in the gap (5) count as at its edge. That passed our mark. The tests of the method as it's run here weren't blind: the calculation, and our rules for which values count, were refined after results on those cases had been seen, though nothing was fitted to them. Formation energies were checked only for 8 interstitial 3d metals in Si, and were 0.43 eV (16%) from measured ones on average, and mostly too low.", "formation_energies": "They are VASP's, all lowered by 0.08 eV, which is our DFT code's difference from it on single points at a charge of 0, each with its own elements. That is because VASP's PAW files here are lighter."}, "values": {"host_band_gap_in_HSE06_eV": 1.48, "stable_charges": [2, 0, -1, -2], "further_charges_may_be_stable": true, "transition_levels": [{"charges": "+2/0", "above_valence_band_eV": 0.37, "below_conduction_band_eV": 1.11}, {"charges": "0/-1", "above_valence_band_eV": 0.83, "below_conduction_band_eV": 0.65}, {"charges": "-1/-2", "above_valence_band_eV": 1.25, "below_conduction_band_eV": 0.22}], "formation_energy_with_fermi_level_at_valence_band_top_eV": {"+2": 2.0, "+1": 2.39, "0": 2.74, "-1": 3.56, "-2": 4.82}, "formation_energy_with_fermi_level_in_mid_gap_eV": 2.74, "growth_for_these_energies": {"favours_the_defect": "most", "chemical_potentials_from_elements_at_0_K_eV": {"Ru": 0.0}, "in_equilibrium_with": ["elemental Ru"]}, "unpaired_electrons": {"+2": 0, "0": null, "-1": 1, "-2": 0}, "capture_of_a_carrier": {"check_of_the_relaxation_energy": {"method": "r²SCAN+rVV10 in VASP, on its own structures, corrected for each cell's size", "in_the_first_supercell_at_one_k_point_eV": 0.06, "in_114_atoms_with_four_k_points_eV": 0.05}, "charge_before": -1, "captures": "hole", "zero_phonon_line_eV": 0.83, "relaxation_energy_eV": 0.06, "mean_phonon_energy_meV": null, "huang_rhys_factor": null, "classical_barrier_to_nonradiative_capture_eV": null, "emission_peak_if_radiative_eV": 0.77, "emission_width_at_300_K_eV": 0.13}}, "bader_charges": {"method": "Bader's partition of r²SCAN+rVV10's density in our DFT code, on VASP's structures and spins, in units of e. They are usually much smaller than formal charges.", "by_the_cell's_charge": {"+2": {"guest": 0.75, "nearest_neighbours": [{"element": "S", "count": 6, "mean_charge": -0.68, "in_the_perfect_crystal": -0.66}]}, "0": {"guest": 0.45, "nearest_neighbours": [{"element": "S", "count": 4, "mean_charge": -0.69, "in_the_perfect_crystal": -0.66}]}, "−1": {"guest": 0.37, "nearest_neighbours": [{"element": "S", "count": 4, "mean_charge": -0.71, "in_the_perfect_crystal": -0.66}]}, "−2": {"guest": 0.31, "nearest_neighbours": [{"element": "S", "count": 4, "mean_charge": -0.72, "in_the_perfect_crystal": -0.66}]}}}, "second_code": {"method": "Our DFT code repeated the stable states in r²SCAN+rVV10 as single points on VASP's structures and spins, with its own PAW files and its own energies of the elements. It then searched each for a lower electronic state, with the spin free and the atoms held. The structures, the band edges, any change in a larger supercell and any hydrogen-like estimate are taken from the first calculation, so those aren't checked.", "levels_above_valence_band": {"(+2/0)": {"VASP_eV": 0.37, "dft_eV": 0.37, "difference_as_percent_of_the_gap": 0.2}, "(0/−1)": {"VASP_eV": 0.83, "dft_eV": 0.82, "difference_as_percent_of_the_gap": -0.5}, "(−1/−2)": {"VASP_eV": 1.25, "dft_eV": 1.25, "difference_as_percent_of_the_gap": -0.7}}, "formation_energy_from_the_elements_in_mid_gap": {"VASP_eV": 2.81, "dft_eV": 2.74, "difference_as_percent": -2.7}, "search_by_charge": {"+2": "It found no state more than 0.05 eV lower.", "0": "It found no state more than 0.05 eV lower.", "−1": "It found no state more than 0.05 eV lower.", "−2": "It found no state more than 0.05 eV lower."}}, "g0w0": {"method": "Our DFT code ran G₀W₀ from r²SCAN, without spin–orbit coupling, on the host's own cell, with a k-mesh of 5×5×2, and on the defect's closed shells, with the supercell's 54 sites and one k-point. A closed shell's quasiparticle gives the level with the atoms held, and our own code corrects that for the cell's size, taking its charge as a point. It also adds the change that treating the layers as dielectric slabs makes to r²SCAN+rVV10's level in that cell. VASP's energy of the relaxation that follows is added where an electron leaves, and subtracted where one arrives. A level that takes several electrons at once is the mean of its steps. These levels weren't converged in the cell's size or checked against measurements, and a d or f level can depend strongly on the functional from which G₀W₀ starts.", "host's_gap_eV": 1.41, "levels": {"(+2/0)": {"r²SCAN+rVV10's_level_as_percent_of_HSE06's_gap": 25, "G₀W₀'s_level_above_its_valence_band_eV": 0.29, "as_percent_of_its_gap": 21, "steps": [{"from_charge": 2, "to_charge": 1, "G₀W₀'s_level_with_the_atoms_held_eV": 0.25, "r²SCAN+rVV10's_relaxation_energy_eV": 0.05, "change_in_a_larger_supercell_eV": 0.13}, {"from_charge": 0, "to_charge": 1, "G₀W₀'s_level_with_the_atoms_held_eV": 0.18, "r²SCAN+rVV10's_relaxation_energy_eV": 0.06, "change_in_a_larger_supercell_eV": 0.01}]}, "(0/−1)": {"r²SCAN+rVV10's_level_as_percent_of_HSE06's_gap": 56, "G₀W₀'s_level_above_its_valence_band_eV": 0.86, "as_percent_of_its_gap": 61, "steps": [{"from_charge": 0, "to_charge": -1, "G₀W₀'s_level_with_the_atoms_held_eV": 0.91, "r²SCAN+rVV10's_relaxation_energy_eV": 0.05}]}, "(−1/−2)": {"r²SCAN+rVV10's_level_as_percent_of_HSE06's_gap": 85, "G₀W₀'s_level_above_its_valence_band_eV": 1.32, "as_percent_of_its_gap": 93, "steps": [{"from_charge": -2, "to_charge": -1, "G₀W₀'s_level_with_the_atoms_held_eV": 1.23, "r²SCAN+rVV10's_relaxation_energy_eV": 0.08, "change_in_a_larger_supercell_eV": 0.01}]}}}}, "HSE06": {"method": {"name": "HSE06 supercell at one k-point, with the atoms relaxed from where r²SCAN+rVV10 left them after a search in PBEsol, and corrected for its size, with r²SCAN+rVV10's changes of energy in a larger supercell of 114 atoms at four k-points", "program": "Our DFT code, after the semilocal runs in VASP 6.6.1, with our own scripts for the search, the relaxations and the size correction", "known_error": "As it's run here, against 9 measured levels of interstitials (all in Si or Ge), this method was 0.13 eV off on average, or 12% of the gap (28% at worst), where guessing mid-gap is 26% off. Any that it didn't find in the gap (2) count as at its edge. That missed our pass mark, since it lacked over a fifth of the levels. It gave no value for 1 more. As it's run here, against 33 measured levels of 4d and 5d metals on a site (21 in Si or Ge), this method was 0.12 eV off on average, or 10% of the gap (32% at worst), and mostly too high, where guessing mid-gap is 26% off. Any that it didn't find in the gap (6) count as at its edge. That passed our mark. The tests of the method as it's run here weren't blind: the calculation, and our rules for which values count, were refined after results on those cases had been seen, though nothing was fitted to them."}, "values": {"host_band_gap_eV": 1.35, "stable_charges": [2, 0, -1, -2], "further_charges_may_be_stable": true, "transition_levels": [{"charges": "+2/0", "above_valence_band_eV": 0.47, "below_conduction_band_eV": 0.88}, {"charges": "0/-1", "above_valence_band_eV": 0.85, "below_conduction_band_eV": 0.49}, {"charges": "-1/-2", "above_valence_band_eV": 1.28, "below_conduction_band_eV": 0.07}], "capture_of_a_carrier": {"charge_before": -1, "captures": "hole", "zero_phonon_line_eV": 0.85, "relaxation_energy_eV": 0.11, "mean_phonon_energy_meV": 43, "huang_rhys_factor": 2.4, "classical_barrier_to_nonradiative_capture_eV": 1.33, "emission_peak_if_radiative_eV": 0.75, "emission_width_at_300_K_eV": 0.19}}}, "DD-RSH-CAM": {"method": {"name": "DD-RSH-CAM supercell at one k-point, with the atoms relaxed from where r²SCAN+rVV10 left them after a search in PBEsol, and corrected for its size, with r²SCAN+rVV10's changes of energy in a larger supercell of 114 atoms at four k-points", "program": "Our DFT code, after the semilocal runs in VASP 6.6.1, with our own scripts for the search, the relaxations and the size correction", "known_error": "As it's run here, against 9 measured levels of interstitials (all in Si or Ge), this method was 0.23 eV off on average, or 20% of the gap (54% at worst), and mostly too high, where guessing mid-gap is 26% off. Any that it didn't find in the gap (2) count as at its edge. That missed our pass mark, since it lacked over a fifth of the levels. It gave no value for 1 more. As it's run here, against 31 measured levels of 4d and 5d metals on a site (21 in Si or Ge), this method was 0.17 eV off on average, or 13% of the gap (32% at worst), and mostly too high, where guessing mid-gap is 25% off. Any that it didn't find in the gap (6) count as at its edge. That passed our mark. It gave no value for 2 more. The tests of the method as it's run here weren't blind: the calculation, and our rules for which values count, were refined after results on those cases had been seen, though nothing was fitted to them."}, "values": {"host_band_gap_eV": 1.38, "stable_charges": [2, 1, 0, -1, -2], "transition_levels": [{"charges": "+2/+1", "above_valence_band_eV": 0.35, "below_conduction_band_eV": 1.02}, {"charges": "+1/0", "above_valence_band_eV": 0.55, "below_conduction_band_eV": 0.83}, {"charges": "0/-1", "above_valence_band_eV": 0.91, "below_conduction_band_eV": 0.47}, {"charges": "-1/-2", "above_valence_band_eV": 1.29, "below_conduction_band_eV": 0.09}], "capture_of_a_carrier": {"charge_before": 1, "captures": "electron", "zero_phonon_line_eV": 0.83, "relaxation_energy_eV": 0.14, "mean_phonon_energy_meV": 40, "huang_rhys_factor": 3.5, "classical_barrier_to_nonradiative_capture_eV": 0.85, "emission_peak_if_radiative_eV": 0.69, "emission_width_at_300_K_eV": 0.22}}}}, "agreement": "The functionals r²SCAN+rVV10, HSE06 and DD-RSH-CAM agree that this defect can turn positive (a donor level) or negative (an acceptor level), but not on its charges: in r²SCAN+rVV10 and HSE06 it is stable at a charge of +2, 0, −1 and −2; in DD-RSH-CAM at +2, +1, 0, −1 and −2. A level counts here however deep it is, and needn't dope the crystal. Further charges may be stable in r²SCAN+rVV10 and HSE06. Of the levels that can be compared, (−1/−2) differs most: r²SCAN+rVV10, HSE06 and DD-RSH-CAM put it 84%, 95% and 93% of the way up their gaps, and differ by 11% of the gap. These results aren't independent: the hybrids start from r²SCAN+rVV10's structures and spins, or from each other's, and try no other charge, and r²SCAN+rVV10 takes HSE06's band edges. At a charge of +1 their spins differ, with a net moment of 1 μB in r²SCAN+rVV10, 3 μB in HSE06 and 3 μB in DD-RSH-CAM. At a charge of 0 their spins differ, with a net moment of 0 μB in r²SCAN+rVV10, 2 μB in HSE06 and 2 μB in DD-RSH-CAM.", "formation_energy_from_the_elements_in_mid_gap": {"about": "The guest comes from its element at 0 K, and any atom that it replaces returns to its own, so no compound limits their chemical potentials. The Fermi level is in the middle of HSE06's gap, and each method has its own lowest charge there. The elements have r²SCAN's structures and magnetic orders in each method, but for weak moments and moves worth under 0.05 eV, and any change that r²SCAN found in a larger supercell is added in each. Unless it's noted otherwise, the r²SCAN and rev-vdW-DF2 values are VASP's, shifted by our DFT code's difference from it on single points in r²SCAN. The HSE06 value comes from the same code and supercells as its levels, with no dispersion forces. The rev-vdW-DF2 value comes from single points in VASP on r²SCAN's structures and spins, at each charge within 0.5 eV of the lowest in r²SCAN. HSE06's and rev-vdW-DF2's formation energies haven't been checked against measurements. HSE06's value rests on elemental Ru, and a hybrid is poorly suited to a metal with partly filled d bands.", "r²SCAN+rVV10": {"program": "VASP, shifted towards our DFT code", "charge": 0, "energy_eV": 2.74}, "HSE06": {"program": "our DFT code", "charge": 0, "energy_eV": 2.63, "by_charge_with_fermi_level_at_valence_band_top_eV": {"+2": 1.7, "0": 2.63, "−1": 3.49, "−2": 4.77}}, "rev-vdW-DF2": {"program": "VASP, shifted towards our DFT code", "charge": 0, "energy_eV": 2.84}, "agreement": {"on_the_sign": "they agree", "spread_eV": 0.21, "spread_as_percent_of_the_mean_size": 8}}, "explaining_quantities": {"about": "These are for the first supercell, and the charges that came out stable, except those whose energy is only an estimate. Each functional relaxes from the last one's structure, and stops once it's predicted to gain under 8 meV more (16 in r²SCAN, after its first step), so distances may be a few hundredths of an Å off its own minimum, or still the last one's. One k-point can split bonds that should be equal, by as much as 6% for a soft centre in a narrow gap, and so a splitting of that size doesn't show a real distortion. A guest's move off its site may be false too. Orbitals are Kohn–Sham ones at the supercell's one k-point, which misses the band edges, and count from that functional's own valence-band top with no correction for the cell's charge, so they aren't transition levels. The nearest atoms needn't all be bonded.", "host_band_edges_on_r²SCAN+rVV10's_structure_with_the_mean_potentials_aligned": {"r²SCAN+rVV10": {"valence_band_top_eV": 0.0, "conduction_band_bottom_eV": 1.02}, "HSE06": {"valence_band_top_eV": -0.29, "conduction_band_bottom_eV": 1.19}}, "host_static_permittivity_in_r²SCAN_principal_values": [5.8, 14.8, 14.8], "r²SCAN+rVV10": {"moments_and_shares": "within VASP's atomic spheres", "by_charge": {"+2": {"nearest_atoms_Å": {"S": [2.38, 2.38, 2.38, 2.38, 2.39, 2.4]}, "largest_move_of_a_host_atom_Å": 0.12, "the_cell's_moment_μB": 0, "highest_filled_orbital": {"eV": -0.34, "percent_on_the_guest": 2}, "lowest_empty_orbital": {"eV": 0.41, "percent_on_the_guest": 41}}, "0": {"is_settled": false, "nearest_atoms_Å": {"S": [2.18, 2.2, 2.21, 2.21]}, "largest_move_of_a_host_atom_Å": 0.17, "the_cell's_moment_μB": 0, "highest_filled_orbital": {"eV": 0.07, "percent_on_the_guest": 44}, "lowest_empty_orbital": {"eV": 0.49, "percent_on_the_guest": 29}}, "-1": {"no_atom_moved_in_this_functional": true, "nearest_atoms_Å": {"S": [2.17, 2.2, 2.21, 2.21]}, "largest_move_of_a_host_atom_Å": 0.12, "the_cell's_moment_μB": 1, "moment_on_the_guest_μB": 0.36, "highest_filled_orbital": {"eV": 0.4, "percent_on_the_guest": 27}, "lowest_empty_orbital": {"eV": 0.71, "percent_on_the_guest": 27}}, "-2": {"no_atom_moved_in_this_functional": true, "nearest_atoms_Å": {"S": [2.16, 2.2, 2.21, 2.21], "Mo": [2.67]}, "largest_move_of_a_host_atom_Å": 0.13, "the_cell's_moment_μB": 0, "highest_filled_orbital": {"eV": 0.58, "percent_on_the_guest": 27}, "lowest_empty_orbital": {"eV": 1.25, "percent_on_the_guest": 0}}}}, "HSE06": {"moments_and_shares": "Hirshfeld's and Voronoi's, in our DFT code", "by_charge": {"+2": {"nearest_atoms_Å": {"S": [2.39, 2.39, 2.39, 2.39, 2.39, 2.4]}, "largest_move_of_a_host_atom_Å": 0.12, "the_cell's_moment_μB": 0, "highest_filled_orbital": {"eV": -0.38, "percent_on_the_guest": 1}, "lowest_empty_orbital": {"eV": 1.0, "percent_on_the_guest": 31}}, "0": {"nearest_atoms_Å": {"S": [2.21, 2.22, 2.24, 2.27], "Mo": [2.74]}, "largest_move_of_a_host_atom_Å": 0.18, "the_cell's_moment_μB": 2, "moment_on_the_guest_μB": 1.07, "highest_filled_orbital": {"eV": 0.2, "percent_on_the_guest": 21}, "lowest_empty_orbital": {"eV": 1.18, "percent_on_the_guest": 29}}, "-1": {"nearest_atoms_Å": {"S": [2.18, 2.2, 2.21, 2.21], "Mo": [2.71]}, "largest_move_of_a_host_atom_Å": 0.11, "the_cell's_moment_μB": 1, "moment_on_the_guest_μB": 0.4, "highest_filled_orbital": {"eV": 0.46, "percent_on_the_guest": 22}, "lowest_empty_orbital": {"eV": 1.28, "percent_on_the_guest": 20}}, "-2": {"nearest_atoms_Å": {"S": [2.17, 2.2, 2.2, 2.2], "Mo": [2.63]}, "largest_move_of_a_host_atom_Å": 0.12, "the_cell's_moment_μB": 0, "highest_filled_orbital": {"eV": 0.68, "percent_on_the_guest": 20}, "lowest_empty_orbital": {"eV": 1.6, "percent_on_the_guest": 0}}}}, "DD-RSH-CAM": {"moments_and_shares": "Hirshfeld's and Voronoi's, in our DFT code", "by_charge": {"+2": {"nearest_atoms_Å": {"S": [2.39, 2.39, 2.39, 2.39, 2.4, 2.4]}, "largest_move_of_a_host_atom_Å": 0.12, "the_cell's_moment_μB": 0, "highest_filled_orbital": {"eV": -0.36, "percent_on_the_guest": 1}, "lowest_empty_orbital": {"eV": 1.05, "percent_on_the_guest": 30}}, "+1": {"nearest_atoms_Å": {"S": [2.24, 2.29, 2.29, 2.3]}, "largest_move_of_a_host_atom_Å": 0.26, "the_cell's_moment_μB": 3, "moment_on_the_guest_μB": 1.85, "highest_filled_orbital": {"eV": -0.12, "percent_on_the_guest": 15}, "lowest_empty_orbital": {"eV": 1.12, "percent_on_the_guest": 29}}, "0": {"nearest_atoms_Å": {"S": [2.21, 2.22, 2.24, 2.28], "Mo": [2.75]}, "largest_move_of_a_host_atom_Å": 0.18, "the_cell's_moment_μB": 2, "moment_on_the_guest_μB": 1.17, "highest_filled_orbital": {"eV": 0.16, "percent_on_the_guest": 34}, "lowest_empty_orbital": {"eV": 1.25, "percent_on_the_guest": 26}}, "-1": {"nearest_atoms_Å": {"S": [2.18, 2.2, 2.21, 2.21], "Mo": [2.71]}, "largest_move_of_a_host_atom_Å": 0.11, "the_cell's_moment_μB": 1, "moment_on_the_guest_μB": 0.45, "highest_filled_orbital": {"eV": 0.42, "percent_on_the_guest": 21}, "lowest_empty_orbital": {"eV": 1.31, "percent_on_the_guest": 19}}, "-2": {"nearest_atoms_Å": {"S": [2.17, 2.2, 2.2, 2.2], "Mo": [2.64]}, "largest_move_of_a_host_atom_Å": 0.12, "the_cell's_moment_μB": 0, "highest_filled_orbital": {"eV": 0.65, "percent_on_the_guest": 20}, "lowest_empty_orbital": {"eV": 1.62, "percent_on_the_guest": 0}}}}}, "structure": {"host": {"relaxed_in": "r²SCAN+rVV10", "relaxed_by": "our DFT code", "cell": {"a": 3.173, "c": 12.436}, "sites": [["Mo", "2c", "1/3", "2/3", 0.25], ["S", "4f", "1/3", "2/3", 0.6249]], "starting_structure": "a measured one from the Crystallography Open Database"}, "defect_in_r²SCAN+rVV10": {"supercell_vectors_Å": [[9.52, 0.0, 0.0], [4.76, 8.244, 0.0], [0.0, 0.0, 12.436]], "the_16_nearest_atoms_from_the_guest_by_charge_Å": {"+2": [["S", 0.01, -1.73, 1.63], ["S", -1.5, 0.88, 1.63], ["S", -1.5, -0.87, -1.63], ["S", 0.01, 1.74, -1.63], ["S", 1.52, -0.87, -1.62], ["S", 1.52, 0.88, 1.63], ["Mo", -1.6, -0.92, 3.21], ["Mo", -1.59, 0.93, -3.21], ["Mo", 0.01, -1.85, -3.21], ["Mo", 1.61, -0.92, 3.21], ["Mo", 0.0, 1.86, 3.2], ["Mo", 1.61, 0.93, -3.2], ["S", -3.15, -1.81, 1.6], ["S", -3.16, 1.82, -1.6], ["S", 0.01, -3.65, -1.6], ["S", 3.17, -1.81, 1.6]], "0, not settled": [["S", 0.02, 0.0, -2.18], ["S", -1.62, -0.93, 1.16], ["S", 0.02, 1.88, 1.16], ["S", 1.64, -0.92, 1.16], ["Mo", 0.01, 0.0, 2.77], ["S", -3.15, -0.01, -2.07], ["S", -1.58, -2.73, -2.07], ["S", -1.56, 2.75, -2.07], ["S", 1.61, -2.73, -2.08], ["S", 1.59, 2.75, -2.07], ["S", 3.18, -0.01, -2.07], ["S", -3.14, 1.84, 1.17], ["S", 0.02, -3.65, 1.16], ["S", 3.18, 1.83, 1.16], ["Mo", -1.59, -0.92, -3.66], ["Mo", 0.02, 1.87, -3.66]], "-1": [["S", 0.01, 0.01, -2.17], ["S", -1.64, -0.94, 1.11], ["S", 1.66, -0.93, 1.11], ["S", 0.03, 1.91, 1.11], ["Mo", 0.01, 0.0, 2.72], ["S", -3.14, -0.01, -2.11], ["S", -1.58, -2.72, -2.11], ["S", -1.56, 2.75, -2.11], ["S", 1.6, -2.72, -2.11], ["S", 3.17, 0.0, -2.11], ["S", 1.58, 2.75, -2.11], ["S", 0.02, -3.64, 1.15], ["S", -3.14, 1.84, 1.16], ["S", 3.18, 1.84, 1.15], ["Mo", -1.59, -0.92, -3.7], ["Mo", 0.02, 1.87, -3.7]], "-2": [["S", 0.01, 0.01, -2.16], ["S", -1.68, -0.95, 1.06], ["S", 1.7, -0.93, 1.07], ["S", 0.03, 1.94, 1.06], ["Mo", 0.01, 0.01, 2.67], ["S", -1.57, -2.71, -2.13], ["S", -3.13, 0.0, -2.13], ["S", 1.6, -2.71, -2.14], ["S", 0.02, -3.64, 1.14], ["S", -1.55, 2.76, -2.13], ["S", 3.17, 0.01, -2.13], ["S", -3.15, 1.85, 1.14], ["S", 1.59, 2.75, -2.14], ["S", 3.19, 1.85, 1.14], ["Mo", -1.58, -0.91, -3.73], ["Mo", 1.62, -0.91, -3.73]]}}}, "notes": {"on all the methods": ["Charges from +4 to −2 were calculated, in a supercell of 54 atoms whose images lie 9.5 Å apart. There, at one mean-value k-point, away from Γ, VASP relaxed 87 defect structures with PBEsol, and then, with r²SCAN+rVV10, the best at each charge that the defect held. A relaxation stops, often at its first step in the second functional, once it is predicted to gain under 4 meV more in the first or 8 meV in the second (16 after its first step), and that gain is counted. One that runs out of steps may have up to 50 meV left. The size correction (after Kumagai and Oba) uses a static permittivity of 5.8 to 14.8 by axis. That correction takes the crystal as uniform, and served for the search's comparisons of sites, structures and spins in PBEsol and r²SCAN+rVV10, and for relaxation energies. For the formation energies and levels it was then replaced, in each functional and supercell, by a like correction for a Gaussian charge in a stack of dielectric slabs, one for each layer, with 0.7 Å of vacuum between them and the same overall permittivities. That includes a dipole across the nearest gap between layers, whose size was matched to the far atoms' potentials. None of the tests against measurements used the slabs. Of the structures in PBEsol, 60 began from random places, at charges of +2, +1, 0, −1 and −2. Where PBEsol left other forms near the best there, the lowest few were relaxed in r²SCAN+rVV10 too. Last, three in PBEsol began from the best structure of a nearby charge. That stage found no clearly lower state that is counted. Since the first supercell's size can decide between close structures, one more of them, at a charge of +1, was relaxed in r²SCAN+rVV10 in a larger one too. No clearly lower state came of that.", "Only its likeliest places and some random ones were calculated, so a lower one may have been missed.", "A guest that takes a host atom's site, and leaves that atom between the others, can count as this defect too, but the search often misses such forms. The values aren't compared with those of the two as separate defects, which may cost less.", "Only the nearest neighbours are listed, so longer bonds may be left out.", "Every value leaves out spin–orbit coupling, which in r²SCAN+rVV10 hardly changes the host's gap.", "The host was relaxed with its symmetry kept. On a coarser k-mesh that both codes took, VASP's gap with the supercell's PAW files differs from our DFT code's in HSE06 by +0.013 eV (+0.9%), and in DD-RSH-CAM by +0.011 eV (+0.7%).", "DD-RSH-CAM's share of exact exchange comes from the electronic permittivity in r²SCAN, and wasn't made self-consistent. Fitted to the screening in the random-phase approximation on r²SCAN's bands, its inverse range is 1.39 Å⁻¹.", "The search can still miss a lower structure. In 91 settled defects of a random sample, twelve further random starting structures at each charge that they held lowered the least energy at some Fermi level by over 0.1 eV in 11, in r²SCAN's first supercell. The median of those falls was 0.4 eV (17% of the gap), and the largest 1.9 eV. Counting unstable charges too, 27 of 424 states fell by over 0.1 eV. This record's values include no such further random structures.", "To scale any error here, 0.1 eV is 6.8% of this crystal's gap in HSE06. The tests and other runs of ours that the methods' notes cite mostly used earlier builds of the programs."], "on r²SCAN+rVV10": ["Aligned by the mean electrostatic potential, HSE06's valence-band top lies 0.29 eV below r²SCAN+rVV10's, and its conduction-band bottom 0.17 eV above r²SCAN+rVV10's, whose gap is 1.02 eV with the supercell's settings. Unless it is said below, a deep level stays put while those edges move, so its depth changes by that edge's shift.", "With r²SCAN+rVV10, VASP also relaxed the states that are stable or nearly so in a larger supercell, of 114 atoms whose images lie 13.8 Å apart, and corrected them likewise. That changed their energies by −0.11 eV at +2, +0.02 eV at +1, +0.03 eV at 0, +0.03 eV at −1 and +0.04 eV at −2. In that cell they and the perfect crystal were last relaxed with four k-points in place of one, which by itself changed their energies by up to 0.01 eV. The results include those changes, while the structures and the relaxation that follows a capture are the first cell's. Any other charge takes the change of the nearest one that was repeated. Counting from the valence-band top, the first cell alone gave (+2/+1) at 0.25 eV; (+1/0) at 0.34 eV; (0/−1) at 0.83 eV; (−1/−2) at 1.24 eV.", "The level (+2/0) takes more than one electron at once, but there the charge +1 lies 0.02 eV higher, so near that a negative U isn't shown.", "At a charge of +2, it has 6 S at 2.38 Å. At a charge of 0, it has 4 S at 2.18 to 2.21 Å. At a charge of −1, with one unpaired electron and 34% of the atoms' spin on one Ru, it has 4 S at 2.17 to 2.21 Å. At a charge of −2, it has 4 S at 2.16 to 2.21 Å.", "At a charge of −1 the defect can capture a hole from the valence-band top, which frees 0.83 eV. The atoms then move, by 1.0 amu^½ Å in mass-weighted distance, and give 0.06 eV to phonons, so the emission peaks at 0.77 eV. They relax too little within the cell for the phonons' energy to be told from noise, but by a classical estimate the band is 0.13 eV wide at half its height at 300 K. As it came, that energy is 38 meV, for a Huang–Rhys factor of 1.6, which is only for information. The two states' parabolas cross 2.4 eV up, which is the classical barrier to capture without light. Any error in HSE06's gap passes into these energies. This isn't the light of a transition within Ru's own d or f shells, which wasn't calculated. With so little relaxation the barrier can't be told from noise either. In our tests of an earlier version of this method in GaN, emission peaks were 0.15 to 0.9 eV too low, or 4 to 26% of its gap.", "Each layer's mean position in its plane was held, since in a supercell one defect can make whole layers slide, as it couldn't in a large crystal. Where Ru has a partly filled d or f shell, its levels are less sure, since r²SCAN misplaces such a shell. The spin isn't settled, since in the first supercell, with two unpaired electrons the charge of 0 lies only about 0.05 eV higher than with none. That near the conduction-band bottom, and at so high a charge, (−1/−2) may not lie in the gap at all, given the error of the correction for the cell's size.", "The chemical potentials rest on energies at 0 K in r²SCAN+rVV10, by our DFT code, of the elements, the host and any competing phases, each relaxed within its symmetry and searched for lower magnetic states in small cells. Those phases were picked from lists of known and predicted crystals by earlier calculations and learned potentials' estimates, so one may have been missed. Unmeasured cells that seem to be only the host with a little of the guest weren't counted."], "on HSE06": ["Our DFT code then relaxed the perfect cell and eight of the defect's structures in HSE06, on the same lattice but without dispersion forces. The perfect cell's atoms moved by up to 0.02 Å, which gained 0.14 eV, and the defect's structures were given the same moves beforehand. The valence-band top and the gap of 1.35 eV are HSE06's by our DFT code for the crystal's own cell, whose atoms were relaxed likewise, but on a k-mesh and with its symmetry kept. That narrowed the gap by 0.13 eV.", "At each structure's end our DFT code searched for a lower electronic state, with the net spin free. The atoms were held in that search, so it can miss a state that is lower only once they have moved. For the states that count it found none more than 0.03 eV lower.", "With r²SCAN+rVV10, VASP also relaxed the states that are stable or nearly so in a larger supercell, of 114 atoms whose images lie 13.8 Å apart, and corrected them likewise. That changed their energies by −0.11 eV at +2, +0.02 eV at +1, +0.03 eV at 0, +0.03 eV at −1 and +0.04 eV at −2. In that cell they and the perfect crystal were last relaxed with four k-points in place of one, which by itself changed their energies by up to 0.01 eV. HSE06 wasn't run in that cell, and its energies at those charges are given the same changes. Any other charge takes the change of the nearest one that was repeated.", "As the Fermi level rises through the gap, the defect's charge goes from +2 to 0, then −1, then −2. (+2/0) lies 0.47 eV above the valence-band top and 0.88 eV below the conduction-band bottom. It takes more than one electron at once, but there the charge +1 lies 0.01 eV higher, so near that a negative U isn't shown. (0/−1) lies 0.85 eV above the valence-band top and 0.49 eV below the conduction-band bottom. (−1/−2) lies 1.28 eV above the valence-band top and 0.07 eV below the conduction-band bottom.", "Counting from the valence-band top, the study from r²SCAN+rVV10's energies, in HSE06's gap of 1.48 eV on r²SCAN's structure, has (+2/0) at 0.37 eV; (0/−1) at 0.83 eV; (−1/−2) at 1.25 eV.", "At a charge of +2, it has 6 S at 2.39 Å. At a charge of 0, with two unpaired electrons and 50% of the atoms' spin on one Ru, it has 4 S at 2.21 to 2.27 Å. At a charge of −1, with one unpaired electron and 31% of the atoms' spin on one Ru, it has 4 S at 2.18 to 2.21 Å. At a charge of −2, it has 4 S at 2.17 to 2.20 Å and 1 Mo at 2.63 Å.", "The defect's own relaxation in HSE06 gained 0.01 eV at +2, 0.01 eV at +1, 0.01 eV at 0, 0.01 eV at −1 and 0.02 eV at −2.", "At a charge of −1 the defect can capture a hole from the valence-band top, which frees 0.85 eV. The atoms then move, by 1.3 amu^½ Å in mass-weighted distance, and give 0.11 eV to phonons, so the emission peaks at 0.75 eV. By the forces that set off that motion, the phonons' mean energy is 43 meV, and so the Huang–Rhys factor is 2.4. That makes the band 0.16 eV wide at half its height in the cold, and 0.19 eV at 300 K. The two states' parabolas cross 1.3 eV up, which is the classical barrier to capture without light. Any error in HSE06's gap passes into these energies. Stiff modes rule the phonons' mean energy, so the Huang–Rhys factor is a lower bound. This isn't the light of a transition within Ru's own d or f shells, which wasn't calculated. This hybrid's light, as it's calculated here, wasn't checked against measurement. This capture's relaxation rests on one k-point in the first supercell, and has no usable check on more. ", "Each layer's mean position in its plane was held, since in a supercell one defect can make whole layers slide, as it couldn't in a large crystal. Where Ru has a partly filled d or f shell, its levels are less sure, since its starting structures and spins come from semilocal functionals, and a hybrid too can misplace such a shell. That near the conduction-band bottom, and at so high a charge, (−1/−2) may not lie in the gap at all, given the error of the correction for the cell's size."], "on DD-RSH-CAM": ["Our DFT code then relaxed the perfect cell and eight of the defect's structures in DD-RSH-CAM, on the same lattice but without dispersion forces. The perfect cell's atoms moved by up to 0.02 Å, which gained 0.14 eV, and the defect's structures were given the same moves beforehand. The valence-band top and the gap of 1.38 eV are DD-RSH-CAM's by our DFT code for the crystal's own cell, whose atoms were relaxed likewise, but on a k-mesh and with its symmetry kept. That narrowed the gap by 0.11 eV. DD-RSH-CAM's share of exact exchange falls from 100% at short range to 8% at long range, which is the inverse of the crystal's electronic permittivity, and is half way between at 0.3 Å. Where a band edge is made of d levels whose shell isn't full, DD-RSH-CAM's gap can be far too wide: by 1 to 3 eV in the monoxides from MnO to NiO (Liu et al., 2020, J. Phys.: Condens. Matter 32, 015502). In our tests it is 0.7 eV too wide in TiO₂, whose shell is empty, and in LiCoO₂, whose cobalt has no moment, it is 6.5 eV where HSE06 gives 4.2.", "At each structure's end our DFT code searched for a lower electronic state, with the net spin free. The atoms were held in that search, so it can miss a state that is lower only once they have moved. At a charge of +1 the state that counts is that search's, with three unpaired electrons, and lies 0.21 eV below the state with one unpaired electron from which the search began, which is part of its gain on relaxing.", "With r²SCAN+rVV10, VASP also relaxed the states that are stable or nearly so in a larger supercell, of 114 atoms whose images lie 13.8 Å apart, and corrected them likewise. That changed their energies by −0.11 eV at +2, +0.02 eV at +1, +0.03 eV at 0, +0.03 eV at −1 and +0.04 eV at −2. In that cell they and the perfect crystal were last relaxed with four k-points in place of one, which by itself changed their energies by up to 0.01 eV. DD-RSH-CAM wasn't run in that cell, and its energies at those charges are given the same changes. Any other charge takes the change of the nearest one that was repeated.", "As the Fermi level rises through the gap, the defect's charge goes from +2 to +1, then 0, then −1, then −2. (+2/+1) lies 0.35 eV above the valence-band top and 1.02 eV below the conduction-band bottom. (+1/0) lies 0.55 eV above the valence-band top and 0.83 eV below the conduction-band bottom. (0/−1) lies 0.91 eV above the valence-band top and 0.47 eV below the conduction-band bottom. (−1/−2) lies 1.29 eV above the valence-band top and 0.09 eV below the conduction-band bottom.", "Counting from the valence-band top, the study from r²SCAN+rVV10's energies, in HSE06's gap of 1.5 eV, has (+2/0) at 0.37 eV; (0/−1) at 0.83 eV; (−1/−2) at 1.25 eV. That puts (+2/0) 1.11 eV, (0/−1) 0.65 eV and (−1/−2) 0.22 eV below HSE06's conduction-band bottom.", "At a charge of +2, it has 6 S at 2.40 Å. At a charge of +1, with three unpaired electrons and 59% of the atoms' spin on one Ru, it has 4 S at 2.24 to 2.30 Å. At a charge of 0, with two unpaired electrons and 53% of the atoms' spin on one Ru, it has 4 S at 2.21 to 2.28 Å. At a charge of −1, with one unpaired electron and 33% of the atoms' spin on one Ru, it has 4 S at 2.20 Å. At a charge of −2, it has 4 S at 2.17 to 2.20 Å and 1 Mo at 2.64 Å.", "The defect's own relaxation in DD-RSH-CAM gained 0.00 eV at +2, 0.23 eV at +1, 0.01 eV at 0, 0.01 eV at −1 and 0.02 eV at −2.", "At a charge of +1 the defect can capture an electron from the conduction-band bottom, which frees 0.83 eV. The atoms then move, by 1.6 amu^½ Å in mass-weighted distance, and give 0.14 eV to phonons, so the emission peaks at 0.69 eV. By the forces that set off that motion, the phonons' mean energy is 40 meV, and so the Huang–Rhys factor is 3.5. That makes the band 0.18 eV wide at half its height in the cold, and 0.22 eV at 300 K. The two states' parabolas cross 0.85 eV up, which is the classical barrier to capture without light. Any error in DD-RSH-CAM's gap passes into these energies. Stiff modes rule the phonons' mean energy, so the Huang–Rhys factor is a lower bound. This isn't the light of a transition within Ru's own d or f shells, which wasn't calculated. This hybrid's light, as it's calculated here, wasn't checked against measurement. This capture's relaxation rests on one k-point in the first supercell, and has no usable check on more. ", "Each layer's mean position in its plane was held, since in a supercell one defect can make whole layers slide, as it couldn't in a large crystal. Where Ru has a partly filled d or f shell, its levels are less sure, since its starting structures and spins come from semilocal functionals, and a hybrid too can misplace such a shell. That near the conduction-band bottom, and at so high a charge, (−1/−2) may not lie in the gap at all, given the error of the correction for the cell's size.", "The charge +1 is stable by only 0.10 eV, which is within this method's error, so it may not be stable at all."]}, "run_times": ["HSE06 single point, with a search for lower states, in our DFT code (54 atoms): 16 s on one H100.", "HSE06 relaxation, with a search for lower states, in our DFT code (54 atoms): 13 s on one H100.", "HSE06 band edges of the host in our DFT code, 2 runs (6 atoms): 10 to 11 s each on 16 vCPUs (AMD EPYC).", "HSE06 relaxation of the host's own cell in our DFT code (6 atoms): 13 s on 8 vCPUs (AMD EPYC).", "HSE06 relaxation, with a search for lower states, in our DFT code, 8 runs (55 atoms): 14 to 26 s each on one H200.", "DD-RSH-CAM single point, with a search for lower states, in our DFT code (54 atoms): 32 s on one H100.", "DD-RSH-CAM relaxation, with a search for lower states, in our DFT code (54 atoms): 18 s on one H100.", "DD-RSH-CAM band edges of the host in our DFT code, 2 runs (6 atoms): 11 s each on 16 vCPUs (AMD EPYC).", "DD-RSH-CAM relaxation of the host's own cell in our DFT code (6 atoms): 11 s on 8 vCPUs (AMD EPYC).", "DD-RSH-CAM relaxation, with a search for lower states, in our DFT code, 8 runs (55 atoms): 22 to 44 s each on one H200.", "HSE06 single point, with a search for lower states, in our DFT code (55 atoms): 15 s on one H200.", "DD-RSH-CAM single point, with a search for lower states, in our DFT code (55 atoms): 33 s on one H200.", "HSE06 single point of a reference in our DFT code (2 atoms): 35 s on 8 vCPUs (AMD EPYC).", "r²SCAN+rVV10 single point, with a search for lower states, in our DFT code, 5 runs (54 to 55 atoms): 48 to 258 s each on 8 vCPUs (AMD EPYC, Intel Xeon).", "r²SCAN+rVV10 single point of a reference in our DFT code (2 atoms): 4 s on 8 vCPUs (AMD EPYC).", "G₀W₀ of the host in our DFT code (6 atoms): 5 s on 32 vCPUs (AMD EPYC).", "G₀W₀ of a doped supercell in our DFT code, 3 runs (55 atoms): 65 to 85 s each on 16 vCPUs (AMD EPYC, Intel Xeon)."]}